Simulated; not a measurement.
{"formula": "InTa(PO4)2", "space_group": "C2/m", "property": "Seebeck coefficient against doping and temperature", "of": {"carriers": "holes"}, "method": {"name": "Boltzmann equation at a constant relaxation time, on HSE06's bands with spin–orbit coupling, as our own script fitted them to its levels and r²SCAN's", "program": "The DFT code and BoltzTraP2 26.3.1", "known_error": "In our only tests with gaps over 1 eV in r²SCAN, on three oxides and TiCoSb, whose gaps reach 2.2 eV, it fell short of all 14 measured coefficients, typically by a third. Our checks add no k-points between the lines that a note describes, so a value can occasionally be off by several times what they show, above all where many bands cross near an edge, as in a supercell."}, "notes": ["Each mass is that of one parabolic band with as many holes and the same conductivity or Seebeck coefficient.", "The values without an axis are for grains of all orientations side by side. In so low a symmetry the axes are the conductivity's principal ones, which are found anew at each doping and temperature.", "While one sign of carrier conducts, the coefficient depends on how the relaxation time changes with energy, and not on its length. The second set of values has scattering in proportion to the density of states, which in doped crystals missed measurements by more, nearly always falling short, and sometimes had the wrong sign.", "Doping only moves the Fermi level in the static crystal's bands, which is crude at 10²¹ per cm³. Phonon drag and polarons are left out, and whether the crystal can be so doped or so heated isn't calculated.", "The remaining notes are on the crystal's structure and ground state.", "The gap in r²SCAN is typically 20 to 30% too narrow, by our tests."], "caution": "Some of these results are doubtful; see the notes after them.", "values": {"net_doping_per_cm3": [1e+18, 1e+19, 1e+20, 1e+21], "seebeck_coefficient_microvolt_per_K": {"300 K": [733, 535, 338, 148], "600 K": [787, 589, 390, 190], "900 K": [805, 607, 408, 206]}, "seebeck_coefficient_with_scattering_by_density_of_states_microvolt_per_K": {"300 K": [704, 506, 311, 143], "600 K": [803, 604, 407, 217], "900 K": [838, 640, 441, 244]}, "seebeck_coefficient_by_axis_microvolt_per_K": {"best conducting": {"300 K": [728, 530, 332, 142], "600 K": [780, 581, 383, 182], "900 K": [798, 599, 401, 198]}, "second": {"300 K": [780, 582, 383, 183], "600 K": [817, 618, 419, 215], "900 K": [825, 627, 428, 223]}, "third": {"300 K": [676, 478, 280, 92], "600 K": [735, 537, 338, 140], "900 K": [771, 573, 375, 178]}}, "conductivity_over_relaxation_time_1e18_per_ohm_m_s": {"300 K": [0.006, 0.06, 0.6, 5.5], "600 K": [0.005, 0.05, 0.5, 4.8], "900 K": [0.0045, 0.045, 0.44, 4.2]}, "conductivity_over_relaxation_time_by_axis_1e18_per_ohm_m_s": {"best conducting": {"300 K": [0.012, 0.12, 1.2, 11], "600 K": [0.0097, 0.096, 0.96, 9.0], "900 K": [0.0082, 0.082, 0.82, 7.7]}, "second": {"300 K": [0.0038, 0.038, 0.39, 4.3], "600 K": [0.0044, 0.044, 0.44, 4.5], "900 K": [0.0043, 0.043, 0.43, 4.3]}, "third": {"300 K": [0.0021, 0.021, 0.2, 1.3], "600 K": [0.0011, 0.011, 0.11, 0.87], "900 K": [0.0008, 0.008, 0.078, 0.68]}}, "fermi_level_below_the_valence_band_top_eV": {"300 K": [-0.16, -0.1, -0.04, 0.03], "600 K": [-0.37, -0.25, -0.13, 0.0], "900 K": [-0.59, -0.42, -0.24, -0.04]}, "conductivity_mass_in_electron_masses": {"300 K": [4.7, 4.7, 4.7, 5.1], "600 K": [5.6, 5.6, 5.6, 5.9], "900 K": [6.3, 6.3, 6.4, 6.6]}, "seebeck_mass_in_electron_masses": {"300 K": [6.4, 6.4, 6.4, 6.0], "600 K": [4.9, 4.9, 4.8, 4.4], "900 K": [3.7, 3.7, 3.7, 3.4]}, "highest_power_factor_over_relaxation_time_1e10_W_per_m_K2_s": {"300 K": 12, "600 K": 17, "900 K": 18}, "doping_at_that_power_factor_per_cm3": {"300 K": 8e+20, "600 K": 1e+21, "900 K": 1e+21}, "seebeck_coefficient_at_that_power_factor_microvolt_per_K": {"300 K": 170, "600 K": 190, "900 K": 206}, "gap_of_these_bands_eV": 3.54}, "structure": {"cell": {"a": 8.621, "b": 5.242, "c": 8.384, "beta": 91.5}, "sites": [["In", "2a", 0, 0, 0], ["Ta", "2c", 0, 0, 0.5], ["P", "4i", 0.3518, 0, 0.7034], ["O", "4i", 0.2127, 0, 0.581], ["O", "4i", 0.3064, 0, 0.8722], ["O", "8j", 0.0491, 0.2633, 0.3411]], "relaxed_in": "r²SCAN", "starting_structure": "a calculated one from the Alexandria database"}, "ground_state": {"method": "r²SCAN", "program": "dft", "energy_above_hull_meV_per_atom": 76, "magnetic_order": "none"}, "notes_on_the_results": {"notes": ["The bands are r²SCAN's, corrected by a fit to HSE06's own levels at 53 k-points. Near the edges the fit misses a point that is left out of it by about 1 meV, on average.", "The bands have a gap of 3.54 eV, against a gap of 2.80 eV in r²SCAN with spin–orbit coupling.", "Within 0.3 eV of their top, the valence bands have maxima at the zone-boundary point k = (1, 0, −0.5) (one valley). Here k is in the reciprocal axes of the conventional cell. Valleys with a barrier of under 15 meV between them count as one. Where two bands cross, the interpolation can make the crossing look like a valley.", "The sums count the calculated bands' states within 1.2 eV of the band edges, with BoltzTraP2's limit on the Fermi function's argument (fd._FD_XMAX) set to 60. For the second set, our script finds the mean squared velocity at each energy in bins of 0.005 meV, on up to eight randomly shifted k-meshes.", "BoltzTraP2 interpolated the bands from 462 k-points that symmetry leaves distinct, and misses further points near the edges by about 1 meV. The crystal's lattice planes lie up to 8.4 Å apart, so each k-point near a band edge was put on a line of 12 across the zone, at right angles to those planes. As a check, the sums were repeated with lines of half as many, and with a Fourier series that is smoother from one line to the next, each time with other random shifts. That changes the given tables of Seebeck coefficients and conductivities by 1% or less, with a coefficient's size taken as at least 86 μV/K and at most 500.", "The highest power factor is sought among the dopings of 10¹⁷ to 10²¹ per cm³ that give the coefficient the carriers' own sign, and leave the Fermi level within 0.5 eV of the gap. At 600 and 900 K it is still rising at one of those limits."]}, "run_times": {"this_property": ["r²SCAN+SOC single point with band energies, 4 runs (12 atoms, 48 k-points): from 7 s (bands at 9 k-points) to 33 s (bands at 133 k-points) on 16 vCPUs (Intel Xeon), summing to 86 s.", "Gaussian-process model of a hybrid's correction to the bands, 3 runs: 1 s each on 4 vCPUs, summing to 3 s.", "HSE06+SOC single point with band energies, 2 runs (12 atoms, 24 k-points, light settings): 1.9 min (bands at 23 k-points) and 2.1 min (bands at 19 k-points) on 16 vCPUs (Intel Xeon).", "r²SCAN+SOC single point with band energies, 2 runs (12 atoms, 48 k-points, bands at 148 k-points): 45 to 70 s each on 16 vCPUs (Intel Xeon).", "BoltzTraP2, band interpolation and Boltzmann transport, 3 runs (12 atoms, 4 bands): from 9 s (462 irreducible k-points) to 14 s (234 irreducible k-points) on 4 vCPUs (AMD EPYC), summing to 35 s.", "BoltzTraP2, band interpolation and search for valleys (12 atoms, 4 bands, 172 irreducible k-points): 3 s on 4 vCPUs (AMD EPYC).", "Together these used 2.0 vCPU-hours."]}}